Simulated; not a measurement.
{"formula": "FeGeOS", "space_group": "P2_12_12_1", "property": "relaxed structure and formation energy", "method": {"name": "r²SCAN", "program": "dft", "known_error": "On compounds other than oxides and halides in our tests, it missed measured formation enthalpies by 0.06 eV per atom and volumes by 1.6% on average. Its competing phases and elements may have used any of our builds. Put on one zero, their energies agreed within 0.13 meV per atom in nine of ten, but about one magnetic run in fifty ended in another state."}, "notes": ["A learned potential took the relaxation's first steps, and DFT finished it. No distortion of lower symmetry was looked for, except any that an order of spins or orbitals brings, so the crystal may be unstable against one.", "The hull is built from a list of measured and predicted phases of these elements, in the same method. Most of those were relaxed by a learned potential and then loosely by DFT, which in a few left the potential's cell as it was.", "In our tests the cohesive energies of 22 transition metals missed by 0.4 eV per atom on average, and a compound carries its elements' errors in proportion.", "Our list of phases has no other structure of this formula, so none was compared.", "Its gap is called direct or indirect in the zone of the magnetic cell, which is twice as large as the crystal's primitive cell and folds its bands.", "r²SCAN can choose the wrong magnetic order, or give one to a crystal that really has none."], "caution": "Some of these results are doubtful; see the notes after them.", "values": {"formation_energy_eV_per_atom": -0.789, "energy_above_hull_meV_per_atom": 167, "cohesive_energy_eV_per_atom": 4.37, "band_gap_eV": 0.71, "gap_is_direct": false, "least_direct_gap_eV": 0.74, "density_g_per_cm3": 4.1, "volume_Å3_per_atom": 17.87, "magnetic_order": "antiferromagnetic", "kind_of_order_is_decided_in_this_method": true, "net_moment_μB_per_formula_unit": 0.0, "dimensions_of_bonding": 3, "is_polar": false, "nearest_neighbours_Å": {"Ge–O": 1.85, "Fe–O": 1.98, "Ge–S": 2.32}, "neighbours": {"Fe": "1 O at 1.98 Å, 3 S (1 at 2.33, 1 at 2.46 and 1 at 2.65 Å) and 1 Ge at 2.50 Å [FeOS₃, all to one side, with angles of 78 to 171°]", "Ge": "2 O at 1.85 and 1.89 Å (102° apart), 1 S at 2.32 Å and 1 Fe at 2.50 Å [GeO₂S, with angles of 89, 98 and 102°]", "O": "2 Ge at 1.85 and 1.89 Å and 1 Fe at 1.98 Å", "S": "1 Ge at 2.32 Å and 3 Fe (1 at 2.33, 1 at 2.46 and 1 at 2.65 Å)"}, "shortest_distances_of_other_pairs_Å": {"Ge–Ge": 3.39, "Fe–Fe": 3.43}, "lowest_mixture_of_other_formulas": [{"formula": "FeS", "space_group": "P4/nmm", "share_of_atoms": 0.5, "formation_energy_eV_per_atom": -0.55, "structure_is_from": "the Materials Project"}, {"formula": "GeO2", "space_group": "P4_2/mnm", "share_of_atoms": 0.375, "formation_energy_eV_per_atom": -1.818, "structure_is_from": "the Materials Project"}, {"formula": "Ge", "share_of_atoms": 0.125}], "energy_above_that_mixture_meV_per_atom": 167}, "structure": {"cell": {"a": 5.087, "b": 6.927, "c": 8.113}, "sites": [["Fe", "4a", 0.06, 0.1192, 0.087], ["Ge", "4a", 0.0638, 0.1459, 0.3938], ["O", "4a", 0.1136, 0.8504, 0.0098], ["S", "4a", 0.0787, 0.4018, 0.9313]], "relaxed_in": "r²SCAN", "before_relaxation": {"source": "a calculated one from the Open Quantum Materials Database", "space_group": "P2_12_12_1", "cell": {"a": 5.317, "b": 7.026, "c": 7.822}, "sites": [["Fe", "4a", 0.0349, 0.1137, 0.0714], ["Ge", "4a", 0.0563, 0.1413, 0.3967], ["O", "4a", 0.123, 0.8463, 0.0095], ["S", "4a", 0.0719, 0.4043, 0.9157]]}}, "notes_on_the_results": {"notes": ["Through its 1 O and 3 S, Fe shares edges with 2 Fe and 1 Ge, and corners with 2 Fe (Fe–S–Fe 171°) and 3 Ge. Through its 2 O and 1 S, Ge shares an edge with 1 Fe, and corners with 3 Fe and 2 Ge (Ge–O–Ge 130°).", "The formation energy is relative to ferromagnetic bcc Fe, diamond Ge, O₂ molecules and orthorhombic S₈.", "The relaxed crystal is itself among the listed phases, one from OQMD.", "In its magnetic order, a distortion shifts atoms by up to 0.02 Å, which is averaged out in the structure that is given.", "Without a U, the gap in r²SCAN of a compound with moments on an open d shell can be several times too narrow."]}, "run_times": {"relaxation_and_ground_state": ["The learned potential PET-OMat, first guess at the structure, which DFT may not use (16 atoms): 9 s on 4 vCPUs (Intel Xeon).", "r²SCAN single point, 10 runs (16 atoms): from 12 s (54 k-points, light settings) to 35 s (36 k-points, spin-polarised) on 4 vCPUs (AMD EPYC), summing to 4.8 min.", "r²SCAN single point, 14 runs (spin-polarised): from 13 s (32 atoms, 24 k-points, light settings) to 69 s (32 atoms, 72 k-points) on 16 vCPUs (AMD EPYC), summing to 5.7 min.", "r²SCAN relaxation, 3 runs (spin-polarised): from 25 s (16 atoms, 60 k-points, 7 steps) to 94 s (32 atoms, 36 k-points, 7 steps) on 16 vCPUs (AMD EPYC), summing to 2.9 min.", "r²SCAN single point with band energies, 3 runs (32 atoms, 72 k-points, spin-polarised): from 1.7 min (bands at 32 k-points) to 2.5 min (bands at 97 k-points) on 16 vCPUs (AMD EPYC), summing to 6.0 min.", "Together these used 4.2 vCPU-hours."]}}